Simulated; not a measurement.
{"property": "adsorption energy", "adsorbate": "BH3", "adsorbate_name": "borane", "adsorbate_formula": "H3B", "surface": "bare CoSi₂(111), ending in a Si–Co–Si trilayer", "series": ["Adsorption of compounds of B on bare CoSi₂(111), ending in a Si–Co–Si trilayer, changing the ligands", "Adsorption of the compounds MH3 on bare CoSi₂(111), ending in a Si–Co–Si trilayer, changing the central atom M", "Adsorption of BH3 on bare silicides and aluminides, changing the compound"], "definition": "The energy of the slab with one adsorbate, less those of the relaxed clean slab and the free adsorbate, so that a negative one means binding. It has no zero-point, thermal or spin–orbit term.", "method": "Plane-wave PAW DFT, with a dipole correction and Gaussian smearing of 0.2 eV, extrapolated to none. r²SCAN+rVV10 relaxed the slabs at a cutoff of 570 eV with a shifted 3×3 mesh. rev-vdW-DF2, vdW-DF2 and RPBE each relaxed the lowest structure and its references again, with no search of its own (so a looser form may be lower in it) and with the slab scaled to its own lattice, at 510 eV (570 for vdW-DF2). The free adsorbate is in a box, at Γ with 0.01 eV of smearing. The DFT code's cutoffs are the middle of a smooth edge, and its single points have its search for lower electronic states. The slab's runs have no spin.", "slab": "The slab was cut from the bulk crystal, with 3 Si–Co–Si trilayers. The lowest is held at the bulk's places. Its cell has 54 Si and 27 Co, and one adsorbate on one side, which is 0.91 per nm².", "search": "The learned potential PET-MAD with D3 and another learned potential proposed poses from 208 starts and 48 further moves. DFT took a few steps in 6 trials, and went on to relax 3. The search was for the whole molecule, and didn't look for its reactions, whose products may lie much lower. Starts were put in contact, so a barrier may lie between the gas and a structure here.", "known_errors": "This sort of face wasn't checked against measurements. On others r²SCAN+rVV10 mostly bound small adsorbates too strongly, with mean errors of 23% for atoms, radicals and CO on bare metals, 31% for other molecules there and 41% on bare conducting compounds. Against the RPA on its own structures, on Cu, Ru, Mo and TiN, r²SCAN+rVV10 bound molecules more strongly by 0.42 eV on average (44%, in 38 cases), and atoms and radicals by 0.45 eV (12%, in 17). rev-vdW-DF2 did so by 21% and 13%. In 70 random cases, two searches that were at least as thorough as this one differed by over 0.05 eV in five (by up to 1.2 eV, or about 50%), and in a sixth only one of them found a minimum with the molecule whole. So a lower structure is missed in a few per cent or more. In 25 cases, 1.3 to 2 times the area moved the energy by 0.02 eV on average (1%), and 0.19 at most. On ten metallic faces two more held layers moved CO's and O's energies by 0.06 eV on average (2%), and by 0.13 at most.", "notes": ["The energies count from a single molecule, but its vapour can be largely dimers or larger clusters, from which it would bind less strongly."], "adsorption_energy_eV": {"r²SCAN+rVV10": -1.67, "rev-vdW-DF2": -1.49, "vdW-DF2": -0.76, "RPBE": -1.1}, "agreement": "The 4 functionals agree on the sign. They span 0.91 eV, or 54% of r²SCAN+rVV10's value.", "the_same_from_half_of_B2H6_eV": {"r²SCAN+rVV10": -0.59, "rev-vdW-DF2": -0.47, "vdW-DF2": -0.05, "RPBE": -0.13}, "log10_of_the_desorption_rate_per_s": {"about": "Only an estimate, which takes the binding energy for the barrier. Its prefactor of 1e15 per second is assumed, and could be off by two or three powers of ten. Each 0.1 eV of error in the energy is about another, and r²SCAN+rVV10 mostly binds too strongly, so the true rate is probably higher, and may lie outside the range. A reaction may come first.", "150 °C": {"r²SCAN+rVV10": -5, "range_over_the_functionals": [-5, 6]}, "300 °C": {"r²SCAN+rVV10": 0, "range_over_the_functionals": [0, 8]}}, "in_r²SCAN+rVV10": {"geometry": {"about": "A bond here is a distance within 0.4 Å of the sum of two covalent radii, or 0.3 Å with H.", "binding": "1 of its H is bonded to 1 Co of the surface; its B is bonded to 1 Co and 1 Si of the surface.", "bonds_to_the_surface": {"adsorbate H (which had bonds to 1 B) to surface Co": {"ang": [1.58], "bond_index_ICOBI": [0.2]}, "adsorbate B (which had bonds to 3 H) to surface Si": {"ang": [2.04], "bond_index_ICOBI": [0.87]}, "adsorbate B (which had bonds to 3 H) to surface Co": {"ang": [2.29], "bond_index_ICOBI": [0.21]}}, "height_of_its_lowest_B_over_the_outermost_Si_ang": 1.63, "its_most_changed_bonds_free_and_adsorbed_ang": {"B–H": [[1.19, 1.387], [1.19, 1.199], [1.191, 1.199]]}, "angles_free_and_adsorbed_deg": {"at its bonded B": [[120.0, 120.0, 120.0], [102.6, 103.4, 119.4]]}, "largest_move_in_the_slab_but_for_H_ang": {"Co": 0.25}, "shortest_distance_to_its_periodic_images_ang": 9.19}, "parts_of_the_energy_eV": {"straining_the_slab": 0.21, "straining_the_adsorbate": 1.39, "joining_the_two_in_those_shapes": -3.27}, "rVV10's_term_within_the_whole_eV": -0.16, "bader_charges_e": {"net_on_the_adsorbate's_atoms": -0.5, "at_its_closest_bonds_before_and_after": {"adsorbate H (which had bonds to 1 B)": [-0.65, -0.4], "surface Si": [0.41, 0.6], "adsorbate B (which had bonds to 3 H)": [1.93, 1.12], "surface Co": [-1.02, -0.68]}}, "dipole_of_the_free_adsorbate_debye": 0.0, "work_function_clean_and_covered_eV": [5.33, 5.48], "d_band_centre_of_the_clean_site_from_the_fermi_level_eV": {"Co": -1.28}, "vibrations": {"about": "Harmonic and unscaled. The slab is fixed but for atoms bonded to the adsorbate (unless 6.5 or more times as heavy as their partner), so some modes are partly the slab's. The zero-point change is with all of it fixed. The adsorbed list has only modes with over 12% of their kinetic energy on the adsorbate. Modes against the surface are rough, and those under 100 cm⁻¹ aren't listed.", "free_per_cm": [2690, 2689, 2552, 1195, 1195, 1156], "adsorbed_per_cm": [2597, 2508, 1594, 1344, 1104, 796, 762, 560, 553, 328, 288, 193, 192, 155], "change_of_zero_point_energy_on_adsorption_eV": 0.05}, "other_relaxed_structures": [{"binding": "Its B is bonded to 1 Co and 2 Si of the surface, in a hollow with no atom of the next layer beneath it.", "closest_bonds": ["adsorbate B (which had bonds to 3 H) to surface Co, 2.10 Å", "adsorbate B (which had bonds to 3 H) to surface Si, 2.26 Å"], "energy_from_the_same_zero_eV": -1.54}, {"binding": "Its B is bonded to 1 Co and 1 Si of the surface; 1 of its H is bonded to 1 Si of the surface.", "closest_bonds": ["adsorbate B (which had bonds to 3 H) to surface Co, 2.21 Å", "adsorbate B (which had bonds to 3 H) to surface Si, 2.12 Å"], "energy_from_the_same_zero_eV": -1.54}], "structure": {"about": "In Å, from the slab's nearest atom, with z along the outward normal.", "cell_ang": [[11.259, 0.0, 0.0], [-5.629, 9.75, 0.0], [0.0, 0.0, 25.0]], "adsorbate": ["B -0.90 -0.51 2.04", "H -0.44 -1.44 2.65", "H -1.47 0.36 2.63", "H 0.24 0.12 1.56"], "nearest_atoms_of_the_slab": ["Co 0.00 0.00 0.00", "Si -1.99 -1.15 0.44", "Si 1.91 -1.17 0.42", "Si -0.06 2.24 0.42", "Si 1.81 1.04 -1.02", "Si -0.06 -2.16 -0.99", "Si -1.90 1.03 -0.99", "Si -3.82 2.15 0.38", "Si -0.06 -4.38 0.38", "Co -3.82 -0.03 -0.31", "Co -1.94 -3.29 -0.31", "Co 3.69 -0.02 -0.23"]}}, "as_the_other_functionals_relaxed_it": {"rev-vdW-DF2": {"lattice_longer_by_percent": 0.8, "bond_from_its_H_to_Co_ang": 1.6}, "vdW-DF2": {"lattice_longer_by_percent": 3.1, "bond_from_its_H_to_Co_ang": 1.66}, "RPBE": {"lattice_longer_by_percent": 1.6, "bond_from_its_H_to_Co_ang": 1.62}}, "orbital_levels_from_the_vacuum_eV": {"about": "An empty level within 1.2 eV of the vacuum is left out.", "r²SCAN+rVV10": {"free_adsorbate": {"highest_filled": -8.79, "lowest_empty": -2.52}}}, "runs_below": "They are those on the slab with its adsorbate, and any that ran out of memory. The references' had like inputs, and are left out with their warnings. The first steps were stopped after six on purpose, which the DFT code can call a failure.", "run_times": ["relaxations with a learned potential, and not DFT (85 atoms): 17 s on one shared H100.", "search for poses with the learned potential PET-MAD-S 1.6.0 and D3 (85 atoms): 778 s on 16 vCPUs (Intel Xeon).", "r²SCAN+rVV10 first steps from several poses in the DFT code, 2 runs (85 atoms): 570 to 2,749 s each on 8 vCPUs (AMD EPYC, Intel Xeon).", "r²SCAN+rVV10 forces at displaced structures, for vibrations, in the DFT code (85 atoms): 9,359 s on 8 vCPUs (Intel Xeon).", "r²SCAN+rVV10 single point, 3 runs (85 atoms): 330 to 1,500 s each on 8 vCPUs (Intel Xeon).", "rev-vdW-DF2 relaxation (85 atoms): 337 s on 8 vCPUs (Intel Xeon).", "rev-vdW-DF2 single point (85 atoms): 170 s on 8 vCPUs (Intel Xeon).", "vdW-DF2 relaxation (85 atoms): 445 s on 8 vCPUs (Intel Xeon).", "vdW-DF2 single point (85 atoms): 92 s on 8 vCPUs (AMD EPYC).", "RPBE relaxation (85 atoms): 215 s on 8 vCPUs (Intel Xeon).", "RPBE single point (85 atoms): 202 s on 8 vCPUs (Intel Xeon)."]}